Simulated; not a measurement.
{"formula": "Pd3CuAu", "space_group": "C2/c", "property": "plasma frequency and Fermi velocity", "method": {"name": "r²SCAN", "program": "The DFT code and BoltzTraP2 26.3.1", "known_error": "In our tests on 28 metals, its plasma frequencies missed the measured ones by 13% in the median and were mostly too high, most of all in the magnets Fe and FeSn, at 1.7 and 2.6 times the measured."}, "notes": ["BoltzTraP2 interpolated the bands from 8936 irreducible k-points. The sums over the Fermi surface are at 300 K, without spin–orbit coupling. The plasma frequency is Drude's, unscreened. All electrons are taken to have one mean free path λ, which isn't calculated. Correlations that make electrons heavier are left out."], "caution": "Some of these results are doubtful; see the notes after them.", "structure": {"cell": {"a": 4.798, "b": 13.747, "c": 4.804, "beta": 110.57}, "sites": [["Pd", "4e", 0, 0.0495, 0.25], ["Pd", "4e", 0, 0.2495, 0.25], ["Pd", "4e", 0, 0.4481, 0.25], ["Cu", "4e", 0, 0.8519, 0.25], ["Au", "4e", 0, 0.652, 0.25]], "relaxed_in": "r²SCAN", "starting_structure": "a calculated one from the Alexandria database"}, "values": {"plasma_frequency_eV": 4.84, "rms_fermi_velocity_1e5_m_per_s": 4.33, "resistivity_times_mean_free_path_1e-16_ohm_m2": 11.2, "lowest_plasma_frequency_eV": 3.85, "highest_plasma_frequency_eV": 5.42, "resistivity_times_mean_free_path_along_best_axis_1e-16_ohm_m2": 7.76, "resistivity_times_mean_free_path_along_worst_axis_1e-16_ohm_m2": 20.2}, "ground_state": {"method": "r²SCAN", "program": "dft", "energy_above_hull_meV_per_atom": 13, "magnetic_order": "none"}, "notes_on_the_results": {"notes": ["The plasma frequency is 5.42 eV at 9° from [101], 5.09 at 9° from [10−1] and 3.85 along b, with a root mean square of 4.84. On their own k-mesh, these sums have 0.71 states per eV and atom at the Fermi level.", "The resistivity times λ is 7.76 × 10⁻¹⁶ Ω m² along [101], 11.1 along [10−1] and 20.2 along b, with a harmonic mean of 11.2.", "These figures aren't quite converged: between the two densest k-meshes that were used, the lowest, the middle and the highest plasma frequency differ by 0.11, 0.22 and 0.20 eV, and their root mean square by 4%."]}, "run_times": {"this_property": ["r²SCAN single point with band energies, 23 runs (10 atoms, 336 k-points): from 14 s (bands at 455 k-points) to 35 s (bands at 812 k-points) on 16 vCPUs (AMD EPYC), summing to 9.2 min.", "BoltzTraP2, band interpolation and Boltzmann transport, 4 runs (10 atoms, 10 bands): from 12 s (154 irreducible k-points) to 69 s (3,064 irreducible k-points) on 4 vCPUs (AMD EPYC), summing to 1.9 min.", "BoltzTraP2, band interpolation and Boltzmann transport (10 atoms, 10 bands, 8,936 irreducible k-points): 6.2 min on 32 vCPUs (AMD EPYC).", "Together these used 5.9 vCPU-hours."]}}